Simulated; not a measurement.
{"formula": "Cu3Sn", "space_group": "Cmcm", "property": "core-level shift in X-ray photoemission", "of": {"line": "Cu 2p", "reference": "copper, in space group 225"}, "method": {"name": "r²SCAN without spin–orbit coupling, with a core electron lifted to the Fermi level on one atom in a supercell of 240 atoms, and the valence electrons relaxed (ΔSCF). Our own script subtracts the reference crystal's result", "program": "VASP 6.6.1", "known_error": "In our tests on 43 lines of metals it missed the measured shifts by 0.3 eV on average, and Pd's and Pt's in intermetallics were about 0.6 too high."}, "notes": ["The sites of Cu are numbered as the structure lists them, and a value without a site is the mean over its atoms.", "A positive shift is a higher binding energy than the reference's. The initial-state part is from the level's depth in the ground state, and the screening part is positive where the hole is screened less well than in the reference. Satellites, vibrations and surfaces are left out.", "The level's depth is from the crystal's own cell, and the screening part from two runs of the supercell with the same settings, with the hole and without. There the hole's atom is a species of its own, and the others may have softer PAW files.", "The reference was calculated at its measured structure.", "The remaining notes are on the crystal's structure and ground state.", "r²SCAN puts grey tin, the reference for Sn, about 0.1 eV per atom too far below white tin, the metal (against the real difference in Mehl et al., arXiv:2010.07168). So a metal's formation energy can be about 0.1 eV too high for each Sn atom, as our fit to measured intermetallics also finds, with a wide scatter. That changes its energy above the hull only where elemental Sn is a competing phase."], "values": {"binding_energy_from_the_fermi_level_eV": 933.24, "binding_energy_shift_eV": 0.54, "initial_state_part_eV": 0.32, "screening_part_eV": 0.23, "binding_energy_from_the_fermi_level_by_site_eV": {"Cu1": 933.22, "Cu2": 933.21, "Cu3": 933.2, "Cu4": 933.21, "Cu5": 933.23, "Cu6": 933.23, "Cu7": 933.27, "Cu8": 933.26, "Cu9": 933.25, "Cu10": 933.26}, "binding_energy_shift_by_site_eV": {"Cu1": 0.52, "Cu2": 0.51, "Cu3": 0.5, "Cu4": 0.51, "Cu5": 0.53, "Cu6": 0.53, "Cu7": 0.57, "Cu8": 0.56, "Cu9": 0.55, "Cu10": 0.56}, "initial_state_part_by_site_eV": {"Cu1": 0.31, "Cu2": 0.26, "Cu3": 0.26, "Cu4": 0.27, "Cu5": 0.29, "Cu6": 0.31, "Cu7": 0.35, "Cu8": 0.33, "Cu9": 0.34, "Cu10": 0.34}, "screening_part_by_site_eV": {"Cu1": 0.21, "Cu2": 0.25, "Cu3": 0.24, "Cu4": 0.24, "Cu5": 0.24, "Cu6": 0.22, "Cu7": 0.22, "Cu8": 0.23, "Cu9": 0.21, "Cu10": 0.22}, "counted_from": "the Fermi level", "reference_counted_from": "the Fermi level"}, "structure": {"cell": {"a": 5.482, "b": 47.904, "c": 4.274}, "sites": [["Cu", "4c", 0, 0.0302, 0.25], ["Cu", "4c", 0, 0.1293, 0.25], ["Cu", "4c", 0, 0.2296, 0.25], ["Cu", "4c", 0, 0.3298, 0.25], ["Cu", "4c", 0, 0.4305, 0.25], ["Cu", "8g", 0.2368, 0.9844, 0.25], ["Cu", "8g", 0.244, 0.5843, 0.25], ["Cu", "8g", 0.2459, 0.6845, 0.25], ["Cu", "8g", 0.2465, 0.7845, 0.25], ["Cu", "8g", 0.2484, 0.8845, 0.25], ["Sn", "4c", 0, 0.534, 0.25], ["Sn", "4c", 0, 0.6344, 0.25], ["Sn", "4c", 0, 0.7344, 0.25], ["Sn", "4c", 0, 0.8343, 0.25], ["Sn", "4c", 0, 0.9336, 0.25]], "relaxed_in": "r²SCAN", "starting_structure": "a measured one from the Crystallography Open Database"}, "ground_state": {"method": "r²SCAN", "program": "our DFT code", "energy_above_hull_meV_per_atom": 31, "magnetic_order": "none"}, "run_times": {"this_property": ["VASP, r²SCAN ground state with its core levels, 2 runs: 18 s (1 atom, 26×26×26 k-mesh) and 72 min (40 atoms, 196 k-points) on 16 vCPUs (AMD EPYC).", "VASP, r²SCAN ΔSCF core-level binding energy from a ground state and a core-hole run, 11 runs: from 3.9 min (27 atoms, 4×4×4 k-mesh) to 15 h (240 atoms, 12 k-points) on 16 vCPUs, summing to 80 h.", "Together these used 1299 vCPU-hours.", "Its runs, timed or not, include those on its reference."]}}